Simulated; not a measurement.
{"formula": "CoGeAsO6", "space_group": "C2/c", "property": "magnetic ordering temperature, exchange couplings and magnons", "method": {"name": "r²SCAN+U (U = 2.3 eV on Co) fit to collinear orders' energies, with a classical Monte Carlo", "program": "The DFT code and UppASD 6.0.2", "known_error": "On oxides and fluorides with a U it was mostly too low, and came within a quarter of the measured ordering temperature for 7 of 9 in our first test but only 1 of 11 in a second, where it gave 0.1 to 2 times the measured one, and it was far too high for a ferromagnetic iodide."}, "notes": ["These values belong to the calculated collinear order, which may well not be the real one, and another order would have others.", "The couplings are from the energies of collinear orders, with the relaxed crystal held. 16 runs were made, in cells of up to 36 atoms. The k-meshes have 54 to 108 points.", "The magnons are from linear spin-wave theory without anisotropy.", "The Curie–Weiss temperature is much rougher than an ordering temperature, and can have the wrong sign where couplings compete.", "A coupling's neighbours are the number of such pairs that an atom of its first site has, on average.", "With the same couplings, quantum spins S would have mean-field and Curie–Weiss temperatures (S + 1)/S times as large as these classical ones.", "With a U the couplings and magnons may still be too strong. Classical spins order too low, which can hide that in the temperature.", "The remaining notes are on the crystal's structure and ground state.", "The crystal's structure is within 0.1 Å of space group P-31c.", "In our tests on oxides, the gap in r²SCAN with a U missed measured ones by 0.5 eV on average, and was about as often too wide as too narrow.", "r²SCAN+U can choose the wrong magnetic order, or give one to a crystal that really has none.", "With a U, an order of the d orbitals can distort a crystal far more than it really does."], "values": {"neel_temperature_K": 91, "mean_field_temperature_K": 118, "curie_weiss_temperature_K": -86, "model_keeps_the_order": true, "magnon_bandwidth_meV": 16, "fastest_magnon_speed_km_per_s": 11, "slowest_magnon_speed_km_per_s": 3.0, "mean_spins_with_what_they_induce_μB": {"Co": 4.0}, "chief_couplings": [{"pair": "Co–Co", "distance_Å": 4.33, "neighbours": 2, "spins": "opposed", "J_meV": -0.27}, {"pair": "Co–Co", "distance_Å": 4.78, "neighbours": 2, "spins": "parallel", "J_meV": 0.88}, {"pair": "Co–Co", "distance_Å": 4.8, "neighbours": 2, "spins": "parallel", "J_meV": 0.74}, {"pair": "Co–Co", "distance_Å": 4.8, "neighbours": 2, "spins": "parallel", "J_meV": 0.42}, {"pair": "Co–Co", "distance_Å": 6.44, "neighbours": 2, "spins": "opposed", "J_meV": -4.08}, {"pair": "Co–Co", "distance_Å": 6.46, "neighbours": 4, "spins": "opposed", "J_meV": -4.42}]}, "structure": {"cell": {"a": 4.775, "b": 8.328, "c": 8.666, "beta": 90.14}, "sites": [["Co", "4a", 0, 0, 0], ["Ge", "4e", 0, 0.3333, 0.25], ["As", "4e", 0, 0.6663, 0.25], ["O", "8f", 0.15, 0.4964, 0.8666], ["O", "8f", 0.1691, 0.1776, 0.8664], ["O", "8f", 0.1823, 0.1736, 0.3661]], "relaxed_in": "r²SCAN+U (U = 2.3 eV on Co)", "starting_structure": "a calculated one from the Alexandria database"}, "ground_state": {"method": "r²SCAN+U", "program": "dft", "energy_above_hull_meV_per_atom": 79, "magnetic_order": "antiferromagnetic", "kind_of_order_is_decided_in_this_method": false}, "notes_on_the_results": {"notes": ["They are fitted to E = −Σ J e·e over pairs of unit vectors, so a positive J favours parallel spins. There are 7 couplings, out to 8.7 Å, which take in those of longer bonds. Of the couplings, 1 is too small to tell from none, and taken as none. The fit has no separate term for 5 bonds within that reach, the shortest at 6.46 Å, so their couplings are either missing or taken in by others. The fit misses the energies by 0.10 meV per spin, where those energies span 26 meV per spin.", "All of one atom's couplings add up to: Co +30.5 meV. In such a sum each counts as positive where it favours this order. In the model, parallel spins lie 26 meV per spin above this order, with the structure held.", "In the model this order is stable against every small turn, so no spiral, canting or other order lies lower.", "The remaining notes are on the crystal's structure and ground state.", "The crystal's relaxation began in space group P-31c with 18 atoms in the primitive cell, and didn't keep that symmetry.", "Another structure of this formula, one from our own calculations in space group P4_2nm, lies 65 meV per atom below the crystal."]}, "run_times": {"this_property": ["r²SCAN+U single point, 16 runs (spin-polarised): from 11 s (18 atoms, 108 k-points) to 43 s (36 atoms, 54 k-points) on 16 vCPUs (AMD EPYC), summing to 7.7 min.", "UppASD, classical Heisenberg Monte Carlo temperature scan with the model's ground state and spin waves (2 spins and 14 couplings per cell, supercells of some thousands of spins): 29 s on 16 vCPUs (AMD EPYC).", "Together these used 2.2 vCPU-hours."]}}